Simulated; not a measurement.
{"formula": "TiTe2", "space_group": "P-3m1", "property": "one free layer's structure and bands, and the energy to peel it off the crystal", "method": {"name": "r²SCAN+rVV10", "program": "dft", "known_error": "In our tests its exfoliation energies lay within the wide scatter of measurements for three crystals and 35% under the one measurement for a fourth, and of gapless layers only graphene has been compared, whose work function it put 0.3 eV too low."}, "notes": ["The layer's values leave out spin–orbit coupling.", "The shortest contact between the crystal's layers is Te–Te.", "The layer was relaxed with about 14 Å of vacuum between its images, keeping its symmetry, and wasn't tested for distortions or unstable vibrations. Its cell is converged to about 0.3% by its stress, with any steps made between relaxations in fixed cells.", "The space group and the ground state are the bulk crystal's, as are the sizes of the errors in the later notes, though their warnings about the method hold for the layer too."], "caution": "The crystal's structure or ground state is in some doubt; see the notes after the results.", "structure": {"free_layer": {"layer_group_in_its_standard_setting": "p-3m1", "cell": {"a": 3.76, "b": 3.76, "gamma": 120.0}, "columns": ["element", "x", "y", "height_Å"], "atoms": [["Ti", 0.0, 0.0, 0.0], ["Te", 0.3333, 0.6667, -1.715], ["Te", 0.6667, 0.3333, 1.715]], "relaxed_in": "r²SCAN+rVV10"}, "bulk_crystal": {"cell": {"a": 3.78, "c": 6.622}, "sites": [["Ti", "1a", 0, 0, 0], ["Te", "2d", "1/3", "2/3", 0.2564]], "relaxed_in": "r²SCAN+rVV10", "starting_structure": "a measured one from the Crystallography Open Database"}}, "values": {"exfoliation_energy_meV_per_Å2": 22.2, "exfoliation_energy_meV_per_atom": 92, "layer_band_gap_eV": 0.0, "layer_states_at_fermi_level_per_eV_per_atom": 0.44, "layer_work_function_eV": 4.95, "layer_magnetic_order": "none", "layer_thickness_between_outermost_nuclei_Å": 3.43, "layer_strain_when_freed_percent": -0.5, "layer_spacing_in_the_crystal_Å": 6.62, "shortest_contact_between_layers_Å": 3.89}, "ground_state": {"method": "r²SCAN+rVV10", "program": "dft", "energy_above_hull_meV_per_atom": 0, "magnetic_order": "none"}, "notes_on_the_results": {"notes": ["The remaining notes are on the crystal's structure and ground state.", "Only estimates put some other structures of this formula higher, so one may still be lower. They rest on stored DFT results in the DFT code's r²SCAN, shifted by a fit to the scale of the DFT code's r²SCAN+rVV10. Only the shift depends on structures that a learned potential relaxed."]}, "run_times": {"this_property": ["r²SCAN+rVV10 single point, 8 runs (3 atoms): from 11 s (225 k-points, cell with vacuum) to 48 s (225 k-points, spin-polarised, cell with vacuum) on 4 vCPUs, summing to 3.5 min.", "r²SCAN+rVV10 single point (3 atoms, 2,250 k-points): 9 s on 16 vCPUs (AMD EPYC).", "r²SCAN+rVV10 relaxation in a fixed cell, 3 runs (3 atoms, 225 k-points, cell with vacuum, 3 steps): 12 to 36 s each on 4 vCPUs, summing to 61 s.", "r²SCAN+rVV10 single point with band energies (3 atoms, 225 k-points, bands at 115 k-points, cell with vacuum): 21 s on 4 vCPUs (Intel Xeon).", "Together these used 22 vCPU-minutes."]}}